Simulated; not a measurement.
{"formula": "MnS2", "space_group": "Pa-3", "property": "relaxed structure and ground state", "method": {"name": "SCAN", "program": "VASP 6.6.1", "in_general": "The crystal is relaxed with density functional theory in VASP, a plane-wave PAW code, using SCAN, a meta-GGA functional, with spin. DFT starts from a learned potential's guess (PET-MAD or PET-OMat) where that lies near the starting structure, and from the starting structure too where the guess goes far. A few collinear magnetic orders are tried wherever a moment survives, and the relaxation keeps the starting symmetry unless such an order lowers it. All this is at 0 K, for perfectly ordered crystals, without zero-point energy, spin–orbit coupling, a Hubbard U or long-range dispersion forces. VASP gives the energies, forces and stresses, and our own optimiser moves the atoms and the cell, with the stress corrected for the finite cutoff."}, "structure": {"cell": {"a": 6.039}, "sites": [["Mn", "4a", 0, 0, 0], ["S", "8c", 0.4001, 0.4001, 0.4001]], "relaxed_in": "SCAN", "starting_structure": "a measured one from the Crystallography Open Database", "before_relaxation": {"space_group": "Pa-3", "cell": {"a": 6.097}, "sites": [["Mn", "4a", 0, 0, 0], ["S", "8c", 0.4012, 0.4012, 0.4012]]}}, "values": {"volume_Å3_per_atom": 18.35, "density_g_per_cm3": 3.59, "formation_energy_eV_per_atom": -0.671, "band_gap_eV": 1.05, "least_direct_gap_eV": 1.27, "magnetic_order": "antiferromagnetic", "net_spin_moment_μB_per_formula_unit": 0.0, "largest_atomic_spin_moment_μB": 4.27}, "measured": ["The calculation began from the structure of COD 9008044 (Zeitschrift fur Kristallographie 89 182 1934)."], "notes_on_the_results": {"notes": ["Relaxed MnS₂: space group Pa-3, 12 atoms in the primitive cell, 18.35 Å³ per atom, 3.59 g/cm³", "Neighbours: Mn has 6 S at 2.56 Å [MnS₆ octahedron, angles 87 to 93°]. S has 1 S at 2.09 Å and 3 Mn at 2.56 Å.", "Formation energy: −0.671 eV per atom, from antiferromagnetic δ-Mn (space group Im-3m, not its usual form) and orthorhombic S₈ (space group Fddd).", "Magnetism: antiferromagnetic, with no net moment. Spins are opposed in 2/3 of the Mn–Mn pairs at 4.27 Å and in 1/3 at 6.04 Å. The moments within atomic spheres, whose radii are about 0.4 of each atom's shortest bond and so grow with it, are Mn ±4.27 μB.", "This is the lowest state found from seven collinear starts. On the structure relaxed from parallel spins, rougher runs with fewer k-points give the states these energies in meV per Mn, by the share of Mn–Mn pairs that are opposed: this order (2/3 at 4.31 Å and 1/3 at 6.09 Å), −112; 2/3 at 4.31 Å and none at 6.09 Å, −108; half at 4.31 Å and all at 6.09 Å, −96; half at 4.31 Å and 2/3 at 6.09 Å, −93; parallel, 0. With each relaxed and with the full k-points, this state lies 121 meV per Mn below parallel spins. In the rougher runs, another order has nearly this one's energy, and a gap in SCAN that is about 0.3 eV narrower. The list leaves out further states, from −81 up.", "This order shifts atoms by up to 0.02 Å, which is averaged out in the structure above. Before that averaging, Mn has 6 S at 2.54 to 2.58 Å.", "Band gap (SCAN): 1.05 eV, indirect. The least direct gap is 1.27 eV. That is in the zone of the magnetic cell, which is twice as large as the crystal's primitive cell and folds its bands."]}, "run_times": {"this_calculation": ["The learned potential PET-OMat, first guess at the structure, which DFT may not use (12 atoms): 10 s on 4 vCPUs (Intel Xeon).", "VASP, SCAN single point, 5 runs (12 atoms, spin-polarised, light settings): from 3.0 min (3×3×3 k-mesh) to 7.6 min (54 k-points) on 4 vCPUs (AMD EPYC), summing to 32 min.", "VASP, SCAN single point, 10 runs (spin-polarised): from 3.7 min (12 atoms, 128 k-points) to 23 min (24 atoms, 32 k-points, light settings) on 16 vCPUs, summing to 1.7 h.", "The learned potential PET-OMat, finite-difference Hessian to precondition DFT's relaxation, 3 runs: from 5 s to 11 s (both of those: 12 atoms) on 4 vCPUs, summing to 23 s.", "VASP, SCAN relaxation, 3 runs (spin-polarised): from 8.1 min (12 atoms, 54 k-points, 3 steps) to 34 min (24 atoms, 18 k-points, 4 steps) on 16 vCPUs, summing to 52 min.", "VASP, SCAN single point with band energies (24 atoms, 64 k-points, bands at 161 k-points, spin-polarised): 2.2 h on 16 vCPUs (AMD EPYC).", "Together these used 79 vCPU-hours."]}}